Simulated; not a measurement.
{"formula": "TaV2Sn", "space_group": "P4/mmm", "property": "magnetic ground state among collinear orders", "method": {"name": "r²SCAN", "program": "dft", "known_error": "On metals of V to Ni other than oxides and halides in our tests, it told rightly whether a magnet has a net moment or is an antiferromagnet in 82 of 96, made strong magnets' net moments 14% too large on average, and gave moments to 13 of 22 that have no magnetic order. Its competing phases and elements may have used any of our builds. Put on one zero, their energies agreed within 0.13 meV per atom in nine of ten, but about one magnetic run in fifty ended in another state."}, "notes": ["The moments are spins alone, and a site's is that within a sphere whose radius is about 0.4 of its atom's shortest bond.", "The values with spin–orbit coupling rest on a further run, with no atom moved and the spins started along c. All the others leave it out.", "Plain r²SCAN's moments in the antiferromagnetic metals that we tested were about right where the measured ones are large, but 1 to 2 μB too high where those are about 2 μB or less. Plain r²SCAN also gives moments, small or large, to many metals that have no magnetic order.", "r²SCAN's large moments on V made several metals' volumes over 5% too large in our tests."], "caution": "Some of these results are doubtful; see the notes after them.", "structure": {"cell": {"a": 3.351, "c": 5.998}, "sites": [["Ta", "1a", 0, 0, 0], ["V", "2h", 0.5, 0.5, 0.233], ["Sn", "1b", 0, 0, 0.5]], "relaxed_in": "r²SCAN", "starting_structure": "a calculated one from the Alexandria database"}, "values": {"magnetic_order": "antiferromagnetic", "kind_of_order_is_decided_in_this_method": true, "net_moment_μB_per_formula_unit": 0.0, "site_moments_μB": {"V": [1.67, -1.67]}, "with_spin_orbit": {"sizes_of_spin_moments_μB": {"V": 1.67}}, "without_it_on_the_same_k_points": {"sizes_of_spin_moments_μB": {"V": 1.67}}, "list_of_orders": [{"order": "the ground state's order (spins opposed in all of the V–V pairs at 2.76 Å, all at 3.17 Å and all at 3.33 Å)", "energy_meV_per_magnetic_atom": -69}, {"order": "spins opposed in all of the V–V pairs at 2.76 Å, all at 3.17 Å and none at 3.33 Å (1.2 μB on V)", "energy_meV_per_magnetic_atom": -39}, {"order": "spins opposed in none of the V–V pairs at 2.76 Å, all at 3.17 Å and none at 3.33 Å (0.7 μB on V)", "energy_meV_per_magnetic_atom": -3.6}, {"order": "parallel spins (0.5 μB on V)", "energy_meV_per_magnetic_atom": 0}]}, "ground_state": {"method": "r²SCAN", "program": "dft", "energy_above_hull_meV_per_atom": 42}, "notes_on_the_results": {"notes": ["By their coarse meshes of k-points, the list's energies can be several meV off.", "Spins are opposed in all of the V–V pairs at 2.80 Å and in all at 3.20 Å. The spins form alternating (112) layers, 1.9 Å apart.", "This is the lowest state found from 14 collinear starts. The list's distances and energies, per V, are from rougher runs with fewer k-points, on the structure relaxed from parallel spins. With the two compared states relaxed and with the full k-points, this state lies 78 meV per V below parallel spins. The list leaves out further states, from +2.3 up."]}}